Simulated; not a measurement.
{"formula": "C20H24CuN18O8", "space_group": "P-1", "property": "magnetic ordering temperature, exchange couplings and magnons", "method": {"name": "r²SCAN+rVV10 fit to collinear orders' energies, with a classical Monte Carlo", "program": "The DFT code and UppASD 6.0.2", "known_error": "Our tests had too few crystals with such spins to give its error."}, "notes": ["These values belong to the calculated collinear order, which may well not be the real one, and another order would have others.", "The couplings are from the energies of collinear orders, with the relaxed crystal held. 12 runs were made, in cells of up to 142 atoms. The k-meshes have 8 to 12 points.", "The remaining notes are on the crystal's structure and ground state.", "Without a U, the gap in r²SCAN+rVV10 of a compound with moments on an open d shell can be several times too narrow.", "r²SCAN+rVV10 can choose the wrong magnetic order, or give one to a crystal that really has none."], "caution": "Some of these results are doubtful; see the notes after them.", "values": {"curie_temperature_K": null}, "structure": {"cell": {"a": 7.737, "b": 9.461, "c": 10.692, "alpha": 76.54, "beta": 67.53, "gamma": 71.57}, "sites": [["Cu", "1a", 0, 0, 0], ["C", "2i", 0.1268, 0.5048, 0.6436], ["C", "2i", 0.1617, 0.3778, 0.5845], ["C", "2i", 0.2056, 0.6234, 0.5667], ["C", "2i", 0.2335, 0.8099, 0.1796], ["C", "2i", 0.2769, 0.3685, 0.4485], ["C", "2i", 0.3029, 0.2368, 0.3816], ["C", "2i", 0.3252, 0.613, 0.4312], ["C", "2i", 0.3619, 0.485, 0.3732], ["C", "2i", 0.4014, 0.8426, 0.821], ["C", "2i", 0.4189, 0.7364, 0.3472], ["O", "2i", 0.0637, 0.2399, 0.9252], ["O", "2i", 0.2255, 0.5497, 0.9212], ["O", "2i", 0.3058, 0.4792, 0.1046], ["O", "2i", 0.3774, 0.3184, 0.966], ["N", "2i", 0.1707, 0.9402, 0.1124], ["N", "2i", 0.2108, 0.9651, 0.7072], ["N", "2i", 0.2099, 0.0474, 0.1536], ["N", "2i", 0.2237, 0.9256, 0.8341], ["N", "2i", 0.3027, 0.4497, 0.9976], ["N", "2i", 0.2945, 0.9864, 0.2425], ["N", "2i", 0.3101, 0.838, 0.2606], ["N", "2i", 0.373, 0.9092, 0.6194], ["N", "2i", 0.4943, 0.8323, 0.6886], ["H", "2i", 0.0431, 0.6863, 0.0205], ["H", "2i", 0.0399, 0.5094, 0.7502], ["H", "2i", 0.1021, 0.2845, 0.6453], ["H", "2i", 0.1762, 0.249, 0.9396], ["H", "2i", 0.1782, 0.7226, 0.6127], ["H", "2i", 0.2277, 0.7006, 0.1689], ["H", "2i", 0.2346, 0.2717, 0.3032], ["H", "2i", 0.2421, 0.1494, 0.4555], ["H", "2i", 0.4265, 0.8078, 0.4105], ["H", "2i", 0.4586, 0.4759, 0.2688], ["H", "2i", 0.4662, 0.791, 0.8998], ["H", "2i", 0.4364, 0.3095, 0.7211]], "relaxed_in": "r²SCAN+rVV10", "starting_structure": "a measured one from the Crystallography Open Database"}, "ground_state": {"method": "r²SCAN+rVV10", "program": "dft", "energy_above_hull_meV_per_atom": 383, "magnetic_order": "ferromagnetic", "kind_of_order_is_decided_in_this_method": false}, "notes_on_the_results": {"notes": ["The fit is too poor for any of the figures below to be given as a value. Such a misfit comes from couplings of more than two spins, from orbitals that are filled differently in different orders, or from longer couplings than could be fitted.", "They are fitted to E = −Σ J e·e over pairs of unit vectors, so a positive J favours parallel spins. There are 3 couplings, out to 10.5 Å, which take in those of longer bonds. Of the couplings, 2 are too small to tell from none, and taken as none. The fit misses the energies by 0.00 meV per spin, where those energies span 0.00 meV per spin. The spins are Cu 1.0 μB, by the orders' net moments.", "No coupling reaches 0.01 meV, so its spins are as good as free, and there are no values.", "The remaining notes are on the crystal's structure and ground state.", "Its volume ends 5% smaller than in the measured structure from which it began. The calculation leaves out thermal and zero-point expansion.", "The magnetic order is undecided, since the lowest states are too close to rank with confidence. The spins lie 7.7 Å or more apart and hardly couple, so they would be paramagnetic at all but the lowest temperatures."]}, "run_times": {"this_property": ["r²SCAN+rVV10 single point, 12 runs (142 atoms, spin-polarised): from 27 s (8 k-points) to 47 s (12 k-points) on 16 vCPUs (AMD EPYC), summing to 7.1 min."]}}